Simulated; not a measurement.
{"formula": "SrInGe", "space_group": "C2/m", "property": "plasma frequency and Fermi velocity", "method": {"name": "r²SCAN", "program": "The DFT code and BoltzTraP2 26.3.1", "known_error": "In our tests on 28 metals, its plasma frequencies missed the measured ones by 13% in the median and were mostly too high, most of all in the magnets Fe and FeSn, at 1.7 and 2.6 times the measured."}, "notes": ["BoltzTraP2 interpolated the bands from 2570 irreducible k-points. The sums over the Fermi surface are at 300 K, without spin–orbit coupling. The plasma frequency is Drude's, unscreened. All electrons are taken to have one mean free path λ, which isn't calculated. Correlations that make electrons heavier are left out."], "caution": "The crystal's structure or ground state is in some doubt; see the notes after the results.", "structure": {"cell": {"a": 11.626, "b": 4.411, "c": 7.69, "beta": 124.23}, "sites": [["Sr", "4i", 0.0615, 0, 0.326], ["In", "4i", 0.338, 0, 0.9317], ["Ge", "4i", 0.3236, 0, 0.2895]], "relaxed_in": "r²SCAN", "starting_structure": "a calculated one from the Alexandria database"}, "values": {"plasma_frequency_eV": 2.68, "rms_fermi_velocity_1e5_m_per_s": 6.38, "resistivity_times_mean_free_path_1e-16_ohm_m2": 47.9, "lowest_plasma_frequency_eV": 1.89, "highest_plasma_frequency_eV": 3.74, "resistivity_times_mean_free_path_along_best_axis_1e-16_ohm_m2": 28.2, "resistivity_times_mean_free_path_along_worst_axis_1e-16_ohm_m2": 81.5}, "ground_state": {"method": "r²SCAN", "program": "dft", "energy_above_hull_meV_per_atom": 29, "magnetic_order": "none"}, "notes_on_the_results": {"notes": ["The plasma frequency is 3.74 eV at 6° from the normal to the bc plane, 1.99 at 6° from c and 1.89 along b, with a root mean square of 2.68. On their own k-mesh, these sums have 0.18 states per eV and atom at the Fermi level.", "The resistivity times λ is 28.2 × 10⁻¹⁶ Ω m² at 5° from the normal to the bc plane, 67.3 at 5° from c and 81.5 along b, with a harmonic mean of 47.9.", "The remaining notes are on the crystal's structure and ground state.", "Another structure of this formula, one built by analogy with a form of SrGaGe, in space group P6_3/mmc, lies 13 meV per atom below the crystal."]}, "run_times": {"this_property": ["r²SCAN single point with band energies (6 atoms, 288 k-points, bands at 128 k-points): 19 s on 4 vCPUs (AMD EPYC).", "r²SCAN single point with band energies, 6 runs (6 atoms, 288 k-points): from 8 s (bands at 320 k-points) to 31 s (bands at 2,570 k-points) on 16 vCPUs (AMD EPYC), summing to 77 s.", "BoltzTraP2, band interpolation and Boltzmann transport, 4 runs (6 atoms): from 4 s (3 bands, 128 irreducible k-points) to 44 s (4 bands, 2,570 irreducible k-points) on 4 vCPUs (AMD EPYC), summing to 61 s.", "Together these used 26 vCPU-minutes."]}}